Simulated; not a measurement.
{"formula": "MnHfO4", "space_group": "P2/c", "property": "lattice thermal conductivity", "of": {"temperature_K": 300}, "method": {"name": "the phonons' Boltzmann equation with three-phonon, four-phonon and isotope scattering but none by spins, and wave-like tunnelling between branches, on forces from r²SCAN+U", "program": "The DFT code, phono3py 4.13 and FourPhonon 1.3, with our own scripts for the force constants", "known_error": "In our test of r²SCAN near 300 K on 44 crystals that are bonded in three dimensions, it lay typically 13% above single crystals' measured values and 50% above polycrystals', and one in ten was off by a factor of 2. None of those was a metal or a magnet, or held hydrogen."}, "notes": ["The crystal is taken as perfectly ordered, and any mixing of its elements on one kind of site, as in a solid solution, would usually lower the conductivity, and greatly if their masses differ widely.", "The conductivity is a mean over directions, for the perfect lattice as it is at 0 K, whether or not that survives to this temperature.", "The force constants were fitted to the forces in 58 randomly displaced supercells, with Born charges found by perturbation theory with PBEsol+U, on the crystal as relaxed in that, with a U of 3.9 eV on Mn.", "The forces are those of the antiferromagnetic state that was calculated, at 0 K. Heat that the spins carry is left out, and so is their scattering of phonons. That scattering would lower the lattice's part, above all where the spins are disordered. In our test at 300 K, MnF₂, MnO and MnTe, and NiO and Fe₂O₃ with a U, came out at 0.7 to 1.4 times their measured conductivities, but Cr₂O₃ at 3.4 times.", "The strongest bonds set the cubic forces' share, which says little of a loosely held atom.", "The carriers' medians are weighted by the heat that each mode carries, and that of the free path needn't be the product of the other two. These medians follow whichever modes still carry the heat, so more scattering can raise them.", "Branches are counted from the lowest at each wavevector.", "The phonons' mesh has 729 wavevectors, and a listed mode's share of the heat is that of all its equivalent wavevectors together. The modes nearest Γ also stand for the longer waves that the mesh misses, so their shares, and those of the lowest frequencies, depend on the mesh. The four-phonon rates are sampled at random, so the lifetime and share of a mode that is scattered mostly that way can be far off.", "Tunnelling between branches is in the conductivity, and is left out of the shares of the heat and of the medians.", "An element's sites are numbered in the order in which the structure lists them.", "The heat capacity and the diffusivity too are the vibrations' alone.", "Wavevectors q are in the reciprocal axes of the conventional cell.", "The values leave out spin–orbit coupling.", "The remaining notes are on the crystal's structure and ground state.", "In our tests on oxides, the gap in r²SCAN with a U missed measured ones by 0.5 eV on average, and was about as often too wide as too narrow.", "r²SCAN+U can choose the wrong magnetic order, or give one to a crystal that really has none."], "values": {"conductivity_W_per_m_K": 4.2, "conductivity_by_axis_W_per_m_K": {"a": 4.9, "b": 3.0, "c": 4.7}, "principal_conductivities_W_per_m_K": [3.0, 4.4, 5.3], "isotopically_pure_conductivity_W_per_m_K": 4.2, "conductivity_in_100_nm_grains_W_per_m_K": 3.6, "conductivity_by_axis_within_one_100_nm_grain_W_per_m_K": {"a": 4.0, "b": 2.5, "c": 4.1}, "frequency_below_which_heat_is_carried_in_100_nm_grains_cm-1": {"50%": 114, "90%": 396}, "percent_of_heat_by_the_lowest_three_branches_in_100_nm_grains": 50, "lattice_thermal_diffusivity_mm2_per_s": 1.4, "isochoric_heat_capacity_MJ_per_m3_K": 2.93, "heat_carriers": {"median_free_path_nm": 5.9, "median_speed_km_per_s": 2.6, "median_lifetime_ps": 2.7, "percent_of_heat_capacity_that_carries_half_the_heat": 3.3}, "frequency_below_which_heat_is_carried_cm-1": {"50%": 90, "90%": 366}, "percent_of_heat_by_frequency_cm-1": {"0 to 100": 53, "100 to 200": 22, "200 to 300": 9, "300 to 400": 8, "400 to 500": 3, "500 to 600": 3, "over 600": 2}, "percent_of_heat_by_branch": {"1": 13, "2": 27, "3": 18, "4": 4, "5": 4, "6": 4, "7 to 36": 31}, "modes_that_carry_the_most_heat": [{"branch": 2, "at": "q = (1/9, 1/9, 0)", "equivalent_wavevectors": 4, "frequency_cm-1": 40, "speed_km_per_s": 4.0, "lifetime_ps": 23, "percent_of_heat": 2.8}, {"branch": 3, "at": "q = (1/9, 0, 0)", "equivalent_wavevectors": 2, "frequency_cm-1": 54, "speed_km_per_s": 6.6, "lifetime_ps": 13, "percent_of_heat": 2.6}, {"branch": 2, "at": "q = (1/9, 0, 1/9)", "equivalent_wavevectors": 2, "frequency_cm-1": 44, "speed_km_per_s": 3.7, "lifetime_ps": 44, "percent_of_heat": 2.2}, {"branch": 3, "at": "q = (0, 0, 1/9)", "equivalent_wavevectors": 2, "frequency_cm-1": 53, "speed_km_per_s": 6.6, "lifetime_ps": 10, "percent_of_heat": 1.9}, {"branch": 3, "at": "q = (0, 1/9, 0)", "equivalent_wavevectors": 2, "frequency_cm-1": 39, "speed_km_per_s": 5.4, "lifetime_ps": 16, "percent_of_heat": 1.9}, {"branch": 2, "at": "q = (0, 1/9, 1/9)", "equivalent_wavevectors": 4, "frequency_cm-1": 41, "speed_km_per_s": 3.6, "lifetime_ps": 17, "percent_of_heat": 1.6}, {"branch": 3, "at": "q = (0, 1/9, 1/9)", "equivalent_wavevectors": 4, "frequency_cm-1": 58, "speed_km_per_s": 5.7, "lifetime_ps": 6.8, "percent_of_heat": 1.6}, {"branch": 3, "at": "q = (1/9, 1/9, 0)", "equivalent_wavevectors": 4, "frequency_cm-1": 67, "speed_km_per_s": 5.9, "lifetime_ps": 6.0, "percent_of_heat": 1.6}], "heat_capacity_weighted_anharmonic_linewidth_percent_of_frequency": 2.2, "cubic_forces_at_classical_thermal_displacements_percent_of_harmonic": 12, "four_phonon_percent_of_heat_carrying_phonons_scattering": 18, "tunnelling_percent_of_conductivity": 8}, "structure": {"cell": {"a": 4.744, "b": 5.22, "c": 5.016, "beta": 97.87}, "sites": [["Mn", "2e", 0, 0.1629, 0.25], ["Hf", "2f", 0.5, 0.7132, 0.25], ["O", "4g", 0.23, 0.0826, 0.9757], ["O", "4g", 0.259, 0.4033, 0.4015]], "relaxed_in": "r²SCAN+U (U = 1.7 eV on Mn)", "starting_structure": "a calculated one from the Alexandria database"}, "ground_state": {"method": "r²SCAN+U", "program": "dft", "energy_above_hull_meV_per_atom": 50, "magnetic_order": "antiferromagnetic"}, "notes_on_the_results": {"notes": ["The direction of the lowest principal value lies along b.", "The conductivity would be 30% higher without four-phonon scattering, and 2% lower in the relaxation-time approximation.", "Our own correction for the longest sound waves, which phono3py's mesh samples poorly, gives 10% of the conductivity.", "The grains' walls are taken to scatter every phonon. The conductivity in grains includes 0.36 W/(m K) of tunnelling, which was calculated again with the walls' scattering added to the modes' widths. The values by axis within one grain include tunnelling.", "Tunnelling isn't calculated again for the mean values without four-phonon scattering and with one isotope of each element, but is held at 0.36 W/(m K).", "By the fitted force constants, the lowest optical mode at Γ is 71 cm⁻¹, with 73% of its kinetic energy on O (64% on O1) and 18% on Hf; and the lowest mode of the waves that double the cell, at q = (1/2, 0, 1/2), is 54 cm⁻¹, with 76% of its kinetic energy on Hf and 21% on O (12% on O1). A mode can be low because its atoms are heavy, so these shares needn't show which atom is held most loosely.", "A separate calculation of its harmonic spectrum, by frozen waves, found no imaginary mode at its own wavevectors."]}, "run_times": {"this_property": ["Drawing of randomly displaced supercells: 4 s on 4 vCPUs (AMD EPYC).", "r²SCAN+U single point, 62 runs (spin-polarised): from 28 s (72 atoms, 2×2×2 k-mesh) to 3.6 min (120 atoms, 18 k-points) on 16 vCPUs (AMD EPYC), summing to 74 min.", "PBEsol+U single point (24 atoms, 40 k-points, spin-polarised): 20 s on 4 vCPUs (AMD EPYC).", "PBEsol+U single point (24 atoms, 168 k-points, spin-polarised): 27 s on 16 vCPUs (AMD EPYC).", "PBEsol+U relaxation (24 atoms, 40 k-points, spin-polarised, 8 steps): 19 s on 16 vCPUs (AMD EPYC).", "PBEsol+U single point with band energies, 2 runs (24 atoms, 168 k-points, spin-polarised): 21 s (bands at 17 k-points) and 31 s (bands at 93 k-points) on 16 vCPUs (AMD EPYC).", "PBEsol+U DFPT permittivity and Born charges with their ground state (24 atoms, 75 k-points, further k-points of its own for the field's response, spin-polarised): 1.9 min on 16 vCPUs (AMD EPYC).", "phono3py and FourPhonon, phonon Boltzmann transport with three-phonon scattering and randomly sampled four-phonon processes, after a fit of force constants to given forces (12 atoms, 729 three-phonon q-points): 6.5 min on 16 vCPUs (AMD EPYC).", "Together these used 22 vCPU-hours."]}}